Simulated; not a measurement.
{"series": "RuCl4* + Si* → RuCl3* + SiCl* on CsCl-type RuSi(110)", "what_changes": "the layer that covers the face", "about": "These values are gathered from the members' own records, and the series may have further members that aren't given here. A pair of members is compared in the methods that have both. The methods disagree on it if two put it in opposite orders, each by more than any stated margin, and it's otherwise too close to tell if one is within that margin. Signs are counted likewise. A percentage is null where the mean size is within the margin. Agreement between methods doesn't show that they're right.", "quantities": [{"quantity": "the top above the reactants, in eV", "methods_and_checks": ["Plane-wave PAW DFT. rev-vdW-DF2 made the structures and vibrations, from starts that learned potentials proposed, and r²SCAN+rVV10, optB88-vdW and RPBE are single points on those structures. optB88-vdW is close kin to rev-vdW-DF2, so their agreement shows little. RPBE has no dispersion, so it binds large fragments too weakly, to the slab and to each other. A star marks what is adsorbed. Energies are electronic, with no zero-point energy unless they say so. PET-MAD ran with D3 dispersion. A covered cell keeps its whole layer, and no barrier to getting through that is counted. Against 15 barriers of small molecules on Ru, Rh, Ir and NiAl, derived from measurements (three are those of functionals that match molecular beams, one of them RPBE), the mean absolute error was 0.41 eV (46% of the mean size) in rev-vdW-DF2, 0.50 (55%) in r²SCAN+rVV10, 0.35 (39%) in optB88-vdW and 0.16 (18%) in RPBE. On average rev-vdW-DF2 put the 7 from the gas 0.56 eV (77%) too low, the 5 splittings on the surface 0.29 eV (31%) too low and the 3 recombinations 0.28 eV (22%) too high. In rev-vdW-DF2, 29 differences between them of over 0.2 eV (0.87 on average) were 58% off, and 86% had the right sign. So rev-vdW-DF2 missed our pass mark (0.2 eV and 25%, with differences under 50% off and 85% right in sign). RPBE met it. Trends between faces are barely tested. No measured case had a halogen, a precursor or a large ligand, or was on Mo or a silicide. That check is of clean faces. Among spectators only two values were checked, water's binding among O on Ru and CO's barrier to burning among O on Rh (with 0.44 of a layer, against the measured 0.5), and the mean absolute error was 0.18 eV (20% of the mean size) in rev-vdW-DF2, 0.33 (37%) in r²SCAN+rVV10, 0.18 (21%) in optB88-vdW and 0.27 (30%) in RPBE. These are too few for a pass."], "members": [{"member": "none", "rev-vdW-DF2": 0.48, "r²SCAN+rVV10": 0.46, "optB88-vdW": 0.45, "RPBE": 0.43}, {"member": "Si*, 14 in the cell, or 14.4 a nm²", "note": "On the lowest proposed path DFT couldn't converge this step's saddle, so the barrier is only an estimate, which may be too high or too low. Its own record lists doubts.", "rev-vdW-DF2": 2.95, "r²SCAN+rVV10": 2.72, "optB88-vdW": 3.03, "RPBE": 2.22}], "agreement": {"margin": 0.05, "all methods but RPBE": {"on_each_member's_sign": {"agree": 2, "disagree": 0}, "on_each_pair's_order": {"agree": 1, "disagree": 0}}, "all methods": {"on_each_member's_sign": {"agree": 2, "disagree": 0}, "on_each_pair's_order": {"agree": 1, "disagree": 0}}, "r²SCAN+rVV10 against rev-vdW-DF2": {"on_each_member's_sign": {"agree": 2, "disagree": 0}, "on_each_pair's_order": {"agree": 1, "disagree": 0}, "mean_difference": -0.125, "mean_absolute_difference_as_percent_of_the_mean_size": 7.3, "mean_absolute_difference_in_changes_between_members_as_percent_of_their_mean_size": 8.5}, "optB88-vdW against rev-vdW-DF2": {"on_each_member's_sign": {"agree": 2, "disagree": 0}, "on_each_pair's_order": {"agree": 1, "disagree": 0}, "mean_difference": 0.025, "mean_absolute_difference_as_percent_of_the_mean_size": 3.2, "mean_absolute_difference_in_changes_between_members_as_percent_of_their_mean_size": 4.5}, "RPBE against rev-vdW-DF2": {"on_each_member's_sign": {"agree": 2, "disagree": 0}, "on_each_pair's_order": {"agree": 1, "disagree": 0}, "mean_difference": -0.39, "mean_absolute_difference_as_percent_of_the_mean_size": 22.7, "mean_absolute_difference_in_changes_between_members_as_percent_of_their_mean_size": 27.5}}}]}